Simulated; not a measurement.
{"film": "amorphous Ga–Zn oxide (Ga:Zn = 5:1)", "defect": "a doubly ionised oxygen vacancy", "series": "Oxygen vacancies in whole cells of amorphous In–Ga–Zn oxides, from film to film", "method": "Plane-wave PAW DFT in our DFT code, at the one k-point (¼, ¼, ¼) and at the film's own fixed lattice. r²SCAN found the structures, with the middle of a smooth cutoff at 330 eV in the searches and then at 540 eV. HSE06, DD-PBE0 and HISS are single points at those structures, at 510 eV. DD-PBE0 has 1/ε∞ = 0.309 of exact exchange, by the film's calculated ε∞, and HISS is a double range-separated hybrid. An even number of electrons was relaxed without spin, and then tested for a lower magnetic state in r²SCAN, but not in the hybrids. \"HSE06, relaxed\" has each structure converged again in HSE06. The search alone was at the k-point (½, ½, ½). A site is named by the metals about its O in the perfect film. A vacancy's site is the O's place that is left over when all O are matched to those by the least movement. The vacancy was relaxed at every O, and again with each near O halfway into it. Further starts came from a learned potential, which relaxed nine hard shakes at every O, and annealed the 16 lowest sites for 16 ps at up to 900 K. The neutral vacancy was relaxed at every O and about the lowest ionised forms, with metals drawn together, but had no anneal of its own, which may raise the level. A neutral form counts only if it keeps its electrons, though one that gives them to the conduction band may lie lower. A minimum or a hop wasn't kept if its atoms that move over 0.5 Å (16 or more, for a neutral form) form a chain across the cell, and so join their own images. A glass can relax for good when it's disturbed. So at low or limiting minima the defect was undone and the film relaxed, and any gain of over 0.05 eV was added back there, and at each minimum that is nearer to that film than to the first. That test can miss a gain, so a low site may still owe some of its depth to one. It can also find a gain that a form hadn't taken, which puts that form too high. A vacancy's O was put back in its own place and in other holes, 24 of them for the lowest sites. A minimum's chain across the cell was counted from the first film. But once the search had ended, up to two refused minima of charge +2 were tested further, if they lay over 0.05 eV under the lowest and had no chain as counted from a film that had relaxed for good. Each was kept if it stayed that low after more tests for a gain, and also after allowing for its change against plain vacancies in a cell four times as large. A gain that those tests found was also added back at any kept minimum that is nearer to its film than to every earlier one. The table's energies are r²SCAN single points at 540 eV on the search's structures. An O's lowest minimum may also be one that the search for hops came upon, and the low sites were searched hardest. The cell's lowest were relaxed again at 540 eV. A linear fit of ours, of the hybrids' energies to interatomic distances, then picked any further minima of charge +2 that a hybrid might put under the lowest, and up to three of those were converged too. One was passed over if it lay in another relaxed film, or if its own or a neighbour's undoing showed a gain in r²SCAN, or by that fit one of over half its depth in a hybrid. No value is the fit's. A formation energy has the Fermi level at the same method's conduction edge, with the atoms at rest, counts O from ½O₂ and H from ½H₂, and has Kumagai and Oba's correction for a charge's images, as the mean over the cell's converged structures at that charge. The level is the Fermi level at which the lowest forms that were found at the two charges tie, wherever they lie in the cell. It's counted from that edge, so one in the gap is negative. Lengths, charges and harmonic wavenumbers are r²SCAN's. In, Ga and Zn count as bonded to O within 2.65, 2.35 and 2.5 Å, and to H within 2.45, 2.2 and 2.25. A bond to O is broken or made if it passes that by 0.15 Å on both sides.", "film's_making": "The film is modelled by 8 cubic, periodic and stoichiometric cells of 174 atoms, with no surface and no hydrogen of their own. A learned potential cooled each from a melt, at 10 K/ps from 1,900 to 700 K, at no pressure. r²SCAN relaxed the cells to zero pressure, though a cube keeps a shear stress of about 1 GPa, and aged them: it put a vacancy (neutral, and +2) or a proton at each O, or a hydride beside each metal atom, relaxed, undid that and relaxed again, and kept any form that was over 0.04 eV lower with no O–O or metal–metal bond. A wider search can still find lower ones. A sputtered or ALD film isn't made so, and its structure may differ.", "known_errors": "In six cells of different compositions, r²SCAN's search for the ionised vacancy went on with more starts at every O, about 65% more hops and a longer anneal at 1,000 K, which lowered the lowest site in two, by 0.05 and 0.15 eV (2 and 10% of the long-range barrier). None of those cells was of lowered density. A minimum that is nearer to several relaxed films than to the first takes the greatest of their gains, which may be too much. At the search's own sites every method takes r²SCAN's gain, which the lowest has in about a third of the cells. Some of a site's depth in a hybrid may be a gain of the film's that r²SCAN lacks. The remaining tests were of defects at single sites in such films. Forms in five compositions were relaxed again in cells eight times as large, in r²SCAN at the lower cutoff and with no new search. Some bare vacancies then gave their electrons to the band, and fell by 0.4 to 1.5 eV (30% of r²SCAN's gap or more), so the small cell can hold forms that a film wouldn't. They were all three neutral ones whose filled level lay within 0.3 eV of the conduction edge, three of 13 from there to 0.7, and seven of nine at +1 within 0.6, but none of 13 deeper forms. With electrons kept at the defect, 39 levels moved by 0.05 eV (root mean square; 4% of that gap), and 81 formation energies by 0.06, but 20 others, in which more than five atoms move over 0.5 Å, by 0.18 (15%). At the same structures, 16 r²SCAN levels differed in VASP by 0.04 eV, and 40 formation energies by 0.07 (root mean squares; 3 and 5% of the gap). From each method's conduction edge, 29 levels lay on average 0.57 eV higher in r²SCAN than in the RPA with G₀W₀'s edge, and 0.40 higher in HSE06 (19 and 14% of G₀W₀'s gap). DD-PBE0's and HISS's differed from the RPA's by 2 and 5% of it (root mean squares), though their gaps are 17% wider.", "lab_check": "We found no measured thermodynamic level or formation energy of this defect in an amorphous film, so those and their trends with composition are unchecked. In crystalline ZnO, each method makes the vacancy deep, with no stable +1 charge, as is observed. Its filled level's depth there was 32% (1.0 eV) less than its absorption peak's energy in HSE06, which misses our bar of 0.8 eV, and 9 to 11% less in DD-PBE0 and HISS. With no bar set, 53 neutral vacancies' filled levels in amorphous InGaZnO₄ were compared with the mean optical depths of states in two sorts of transistor, which were put down to vacancies only by comparison with DFT. On average HSE06's were 17 and 31% too shallow, DD-PBE0's 36 and 13% too deep, and HISS's within 15%. HSE06's gap of amorphous InGaZnO₄ is 21% under measured ones, and DD-PBE0's and HISS's are 8 to 9% over.", "cell": {"name": "cell 7", "atoms": "Ga60 Zn12 O102", "side_Å": 12.86, "film's_density_g/cm³": 5.2, "defects_per_cm³": "5e+20"}, "table_in_r²SCAN": {"columns": "the O that was taken out and its metals; after a plain relaxation, the O whose place is vacant, the furthest move of an atom in Å and the energy; and the energy of the lowest minimum that was found with the first O's place vacant. Energies are in eV, over the table's lowest.", "rows": ["72 Ga3 72 0.7 1.13 0.96", "73 Ga3 73 0.9 1.84 1.36", "74 Ga3 108 2.6 1.28 none", "75 Ga3 75 1.4 0.76 0.66", "76 Ga3 167 1.9 1.42 1.74", "77 Ga3 77 1.1 2.58 2.38", "78 Ga2Zn 78 0.9 2.09 2.09", "79 Ga2Zn 113 1.6 2.19 2.05", "80 Ga3 80 1.4 1.87 1.87", "81 Ga2Zn 81 1.6 0.78 0.78", "82 Ga3 82 0.9 2.10 2.03", "83 Ga2Zn 83 1.0 2.01 2.01", "84 Ga2Zn 84 0.7 2.75 1.59", "85 Ga2Zn 85 0.7 3.01 2.92", "86 Ga3Zn 125 2.0 1.56 1.04", "87 Ga2Zn 87 2.3 1.69 1.69", "88 Ga2Zn 88 1.0 3.08 3.08", "89 Ga2Zn 99 2.1 0.83 0.84", "90 GaZn2 90 1.2 2.06 0.92", "91 Ga3 91 1.3 2.22 2.22", "92 Ga3Zn 92 0.7 1.47 0.87", "93 Ga3 144 2.3 0.80 0.31", "94 Ga2Zn 94 1.0 2.09 1.88", "95 Ga2Zn 95 1.3 1.15 0.46", "96 Ga3Zn 112 1.3 0.57 0.90", "97 Ga3 97 0.7 2.86 2.45", "98 Ga2Zn 98 0.5 2.79 1.94", "99 Ga3 150 2.0 0.22 0.29", "100 Ga2Zn 100 1.0 1.92 1.07", "101 Ga3 101 1.9 2.05 1.26", "102 Ga3 102 0.8 2.74 2.33", "103 Ga3 103 1.4 1.68 1.68", "104 Ga3Zn 104 1.1 1.24 0.79", "105 Ga3 105 1.4 1.70 1.65", "106 Ga3 81 1.4 2.08 none", "107 Ga3 107 1.3 1.38 0.82", "108 Ga3 108 0.9 1.21 0.84", "109 Ga2Zn 109 0.7 1.37 1.13", "110 Ga2Zn 110 0.9 1.19 1.19", "111 Ga3Zn 111 0.6 1.87 1.28", "112 Ga3 112 1.1 0.57 0.28", "113 GaZn2 113 1.2 0.98 0.92", "114 Ga2Zn 114 1.4 1.95 1.72", "115 Ga3 115 1.1 1.17 0.76", "116 Ga2Zn 116 0.8 2.46 2.46", "117 Ga2Zn 117 0.9 2.44 2.44", "118 Ga2Zn 118 0.8 2.01 2.01", "119 Ga3 119 1.4 0.80 0.80", "120 Ga2Zn 120 1.7 2.30 2.30", "121 Ga2 121 1.1 2.37 2.28", "122 Ga3 167 1.9 1.41 none", "123 Ga2Zn 123 0.8 3.47 3.28", "124 Ga3 130 1.6 0.97 0.96", "125 Ga2Zn 125 1.9 1.49 1.15", "126 Ga3 126 1.4 0.29 0.29", "127 Ga3 127 1.3 1.93 0.77", "128 Ga4 128 0.9 1.40 1.34", "129 Ga3 129 1.6 1.44 1.44", "130 Ga3 130 0.6 1.55 0.97", "131 Ga2Zn 131 0.8 2.89 2.75", "132 Ga3 132 1.4 2.24 1.79", "133 Ga3 133 1.3 3.84 3.84", "134 Ga3Zn 151 1.6 1.38 none", "135 Ga3 135 1.0 0.90 0.00", "136 Ga2Zn 136 0.9 2.78 2.74", "137 Ga3 137 1.4 0.89 0.89", "138 Ga2Zn 138 1.1 2.64 2.64", "139 Ga2Zn 139 0.8 1.52 1.18", "140 Ga2Zn 140 1.0 1.29 1.24", "141 Ga2Zn 141 0.8 1.79 1.44", "142 Ga2Zn 142 1.4 0.92 0.75", "143 Ga2Zn 143 0.7 1.97 0.77", "144 Ga3 144 1.0 0.78 0.19", "145 Ga3 145 1.0 3.37 3.37", "146 Ga3 108 2.5 0.87 1.35", "147 Ga3 147 1.2 2.92 2.81", "148 Ga3 148 1.2 1.88 1.88", "149 Ga2Zn 149 1.7 1.41 1.24", "150 Ga3 150 0.9 1.01 0.10", "151 Ga2Zn 151 0.9 1.16 0.90", "152 Ga2Zn2 152 1.4 1.27 1.27", "153 Ga3 153 1.4 2.03 1.52", "154 Ga3Zn 154 0.8 1.92 1.51", "155 Ga3 155 0.9 1.70 1.63", "157 Ga3 157 1.1 0.39 0.39", "158 Ga3 115 2.0 0.83 0.11", "159 Ga3 150 2.3 1.01 none", "160 Ga3 160 1.2 0.82 0.65", "161 Ga2Zn 126 1.9 0.29 2.34", "162 Ga3 162 1.2 1.68 1.68", "163 Ga2Zn 163 1.2 1.63 1.63", "164 Ga2Zn 164 1.1 1.01 0.99", "165 Ga3 165 1.4 1.88 1.88", "166 Ga3 166 0.9 3.21 2.67", "167 Ga2Zn 167 0.7 1.22 1.15", "168 Ga3 168 0.8 1.10 1.10", "169 Ga2Zn 169 0.9 2.59 2.59", "170 Ga2Zn 170 0.9 1.39 1.39", "171 Ga2Zn 171 1.2 2.87 2.86", "172 Ga3 172 0.9 1.19 1.09", "173 Ga3 173 1.0 1.37 0.20"], "after_a_plain_relaxation": {"mean_eV": 1.69, "standard_deviation_eV": 0.77, "mean_by_metals_eV": {"Ga3Zn": "1.43 at 7 sites", "Ga3": "1.56 at 50 sites", "Ga2Zn": "1.91 at 39 sites"}}}, "O_whose_plain_relaxation_failed_or_spanned_the_cell": {"Ga3": 1}, "cell's_gap_eV": {"r²SCAN": 2.26, "HSE06": 3.5, "DD-PBE0": 4.81, "HISS": 4.45, "HSE06, relaxed": 3.53}, "lowest_at_charge_+2": [{"site": "O 135 (Ga3)", "its_metals_in_the_perfect_film_(and_how_many_O_each_has)": "Ga at 1.89 Å (4 O), Ga at 1.95 Å (5 O), Ga at 1.98 Å (6 O)", "film's_change": {"furthest_move": "Ga by 1.31 Å", "move_over_0.5_Å": "3 Ga and 6 O", "bonds_broken": "1 Ga–O and 1 Zn–O", "bonds_made": "3 Ga–O"}, "atoms_within_3.5_Å_xyz": "Ga 1.10 1.54 0.86; O 2.04 -0.28 1.23; O -0.29 1.14 2.11; O -2.64 0.60 -0.19; O -0.91 0.13 -2.56; O 0.01 2.77 -0.13; O 0.35 -2.86 -0.16; Ga 1.58 -2.11 1.25; Ga -2.44 -0.38 -1.72; Zn -1.89 2.38 -0.29; Ga -0.61 -0.42 2.98; O 2.53 1.71 -0.54; O 0.10 -1.99 2.43; O -2.61 -2.08 -0.87; O 2.04 -0.29 -2.82", "formation_energy_eV": {"r²SCAN": 3.31, "HSE06": 3.73, "DD-PBE0": 4.92, "HISS": 4.83, "HSE06, relaxed": 3.78}}, {"site": "O 150 (Ga3)", "its_metals_in_the_perfect_film_(and_how_many_O_each_has)": "Ga at 1.80 Å (4 O), Ga at 1.87 Å (5 O), Ga at 2.12 Å (6 O)", "film's_change": {"furthest_move": "O by 1.33 Å", "move_over_0.5_Å": "6 O and 3 Ga", "bonds_broken": "2 Ga–O and 1 Zn–O", "bonds_made": "3 Ga–O and 1 Zn–O"}, "atoms_within_3.5_Å_xyz": "O -0.21 -0.46 -1.34; Ga -0.46 -1.61 0.01; O -0.67 -0.79 1.67; Ga -0.99 0.98 1.60; O -0.16 2.15 0.44; Ga 1.40 0.30 -1.74; O 2.49 1.30 -0.57; Zn -1.50 0.97 -2.42; Ga 1.65 2.50 0.49; O 0.34 1.78 -2.46; O 2.36 -1.56 -1.19; O -2.28 -2.13 -0.02; O 0.33 -3.25 -0.09; O -2.70 1.59 1.51", "formation_energy_eV": {"r²SCAN": 3.41, "HSE06": 3.79, "DD-PBE0": 4.95, "HISS": 4.81, "HSE06, relaxed": 3.84}}, {"site": "O 158 (Ga3)", "its_metals_in_the_perfect_film_(and_how_many_O_each_has)": "Ga at 1.82 Å (4 O), Ga at 1.89 Å (4 O), Ga at 2.04 Å (5 O)", "film's_change": {"furthest_move": "Zn by 1.88 Å", "move_over_0.5_Å": "1 Zn, 6 O and 3 Ga", "bonds_broken": "5 Ga–O and 4 Zn–O", "bonds_made": "7 Ga–O and 2 Zn–O"}, "atoms_within_3.5_Å_xyz": "O 0.45 1.17 -0.92; Ga -1.20 1.37 -0.14; O -1.41 0.07 1.21; Ga 2.13 0.42 -0.69; O 2.03 -1.41 -0.23; Ga -1.28 -1.73 1.27; O 0.33 -2.37 1.99; O -1.74 -2.58 -0.29; Ga 2.08 -1.76 1.58; O -1.47 2.61 1.23; O -2.54 1.49 -1.39; O 2.11 -0.15 2.48; O -1.62 -1.13 -2.61; Zn 0.68 1.21 -3.05; Ga -1.56 1.34 2.68", "formation_energy_eV": {"r²SCAN": 3.42, "HSE06": 3.72, "DD-PBE0": 4.86, "HISS": 4.76, "HSE06, relaxed": 3.77}}, {"site": "O 135 (Ga3)", "its_metals_in_the_perfect_film_(and_how_many_O_each_has)": "Ga at 1.89 Å (4 O), Ga at 1.95 Å (5 O), Ga at 1.98 Å (6 O)", "film's_change": {"furthest_move": "Ga by 1.36 Å", "move_over_0.5_Å": "4 Ga and 10 O", "bonds_broken": "3 Ga–O and 1 Zn–O", "bonds_made": "4 Ga–O and 2 Zn–O"}, "atoms_within_3.5_Å_xyz": "Ga 1.08 1.56 0.87; O 2.01 -0.28 1.24; O -0.28 1.13 2.13; O -0.88 0.15 -2.52; O 0.02 2.81 -0.13; O -2.72 0.74 -0.21; O 0.37 -2.83 -0.19; Ga 1.56 -2.10 1.24; Ga -2.45 -0.30 -1.70; O 2.49 1.73 -0.53; Zn -1.86 2.48 -0.37; Ga -0.62 -0.43 3.04; O 0.07 -1.99 2.42; O -2.60 -1.99 -0.87", "formation_energy_eV": {"r²SCAN": 3.48, "HSE06": 3.9, "DD-PBE0": 5.07, "HISS": 4.93, "HSE06, relaxed": 3.93}}, {"site": "O 144 (Ga3)", "its_metals_in_the_perfect_film_(and_how_many_O_each_has)": "Ga at 1.79 Å (4 O), Ga at 1.99 Å (5 O), Ga at 1.99 Å (6 O)", "film's_change": {"furthest_move": "O by 1.47 Å", "move_over_0.5_Å": "11 O, 5 Ga and 2 Zn", "bonds_broken": "9 Ga–O and 3 Zn–O", "bonds_made": "7 Ga–O and 3 Zn–O"}, "atoms_within_3.5_Å_xyz": "O -0.55 -0.52 -1.35; O 0.03 1.67 0.74; Ga 0.03 1.40 -1.45; O 1.83 1.09 -0.92; Ga -1.12 0.85 1.86; Ga -2.28 -0.13 -0.93; O -2.30 -0.28 0.91; Ga 0.21 -2.17 -1.23; Ga 1.86 1.47 0.91; O -1.89 1.62 -1.30; O 0.13 -3.02 0.33; Ga 2.75 -0.27 -1.63; O 2.44 0.25 2.13; O -0.32 -0.05 3.25; O 1.88 -1.83 -1.97", "formation_energy_eV": {"r²SCAN": 3.51, "HSE06": 3.81, "DD-PBE0": 4.91, "HISS": 4.69, "HSE06, relaxed": 3.84}}], "lowest_at_charge_0,_from_220_starts": [{"site": "O 125 (Ga2Zn)", "trapped_electrons": {"of_the_highest_filled_level": "Ga with 3 O has 24% (and gains 0.69 e), Ga with 4 O has 16% (and gains 0.50 e)", "closest_of_those_metals": "Ga–Ga at 2.51 Å, against 3.13 in the perfect film"}, "film's_change": {"furthest_move": "Zn by 1.88 Å", "move_over_0.5_Å": "1 Zn and 1 O", "bonds_broken": "2 Zn–O", "bonds_made": "1 Zn–O"}, "atoms_within_3.5_Å_xyz": "Ga 0.39 1.48 0.23; Ga 1.38 -0.62 -0.72; O -0.07 -1.56 -1.52; O -1.27 2.40 -0.15; O 2.52 -0.86 1.00; O 0.43 2.19 1.97; O 1.94 0.71 -2.40; O -2.00 0.22 2.56; O -3.26 0.02 -0.23; O 1.61 2.80 -0.58; Ga -0.84 -1.25 2.99; O 0.56 -2.45 2.37", "formation_energy_eV": {"r²SCAN": 3.12, "HSE06": 2.96, "DD-PBE0": 3.07, "HISS": 3.33, "HSE06, relaxed": 2.95}}, {"site": "O 121 (Ga2)", "trapped_electrons": {"of_the_highest_filled_level": "Ga with 3 O has 19% (and gains 0.68 e), Ga with 3 O has 15% (and gains 0.55 e)", "closest_of_those_metals": "Ga–Ga at 2.51 Å, against 3.15 in the perfect film"}, "film's_change": {"furthest_move": "Ga by 0.36 Å"}, "atoms_within_3.5_Å_xyz": "Ga 0.41 -1.44 -0.05; Ga 1.02 0.87 0.74; O -1.38 -1.85 -0.72; O -1.81 0.92 -1.60; Ga -2.65 -0.49 -0.81; O 0.12 2.05 2.02; O 2.20 0.14 2.03; O 1.88 2.37 0.03; O 1.57 -2.30 -1.19; O 0.78 -2.54 1.48; O -1.48 -0.60 2.98; O -3.30 0.24 0.74", "formation_energy_eV": {"r²SCAN": 3.2, "HSE06": 3.04, "DD-PBE0": 3.15, "HISS": 3.43, "HSE06, relaxed": 3.04}}], "level_(+2/0)_from_the_conduction_edge_eV": {"r²SCAN": -0.1, "HSE06": -0.38, "DD-PBE0": -0.89, "HISS": -0.68, "HSE06, relaxed": -0.41}, "methods_agree_on_its_sign": true, "notes": ["The defect was undone at 40 minima of charge +2, and the film gained under 0.05 eV at each."], "run_times": ["rough r²SCAN relaxations of a search, in our DFT code, 101 runs (173 to 174 atoms): 52 to 3,950 s each on 4 vCPUs (AMD EPYC, Intel Xeon).", "relaxations with a learned potential, and not DFT, 2 runs (173 atoms): 97 to 104 s each on one shared H100.", "anneals by molecular dynamics, and relaxations with a learned potential, and not DFT, 2 runs (173 atoms): 127 s each on one shared H100.", "r²SCAN single points at the search's sites, with the search for lower states, in our DFT code, 7 runs (173 atoms): 71 to 123 s each on one H100.", "rough r²SCAN relaxations of a search, in our DFT code, 28 runs (173 atoms): 21 to 60 s each on one H100.", "r²SCAN relaxation and single point, in our DFT code, 9 runs (173 atoms): 12 to 15 s each on one H100.", "single points in HSE06, DD-PBE0, HISS, with the search for lower states, in our DFT code, 25 runs (173 to 174 atoms): 37 to 68 s each on one H100.", "HSE06 relaxation and single point, in our DFT code, 10 runs (173 to 174 atoms): 20 to 27 s each on one H100.", "r²SCAN relaxation and single point, in our DFT code (174 atoms): 319 s on 8 vCPUs (Intel Xeon).", "single points in r²SCAN, HSE06, DD-PBE0, HISS, with the search for lower states, in our DFT code (174 atoms): 127 s on one H100.", "single points in HSE06, with the search for lower states, in our DFT code (174 atoms): 41 s on one H100.", "the whole cell's rough r²SCAN force constants, by finite differences, in our DFT code, 22 runs (173 atoms): 114 to 201 s each on one H100.", "r²SCAN saddle search and single point, in our DFT code, 8 runs (173 atoms): 13 to 18 s each on one H100.", "HSE06 saddle search and single point, in our DFT code, 14 runs (173 atoms): 23 to 83 s each on one H100.", "the molecule O₂ in each method, in our DFT code (2 atoms): 44 s on one H200.", "r²SCAN saddle search and single point, in our DFT code, 7 runs (173 atoms): 248 to 420 s each on 8 vCPUs (AMD EPYC, Intel Xeon)."]}